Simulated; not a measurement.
{"formula": "BAsO4", "space_group": "I-4", "property": "doping limits", "method": {"name": "r²SCAN supercells of the charged native defects, at one k-point, corrected for their size, and set against HSE06's band edges", "program": "VASP 6.6.1, with our DFT code for the band edges and the permittivity, and pydefect 0.10.1 for the correction", "known_error": "Where two crystals' limits differed by 0.75 eV or more, the one with the lower value had reached the higher measured carrier density in 26 of 26 p-type pairs, mostly against three oxides, and 36 of 47 n-type ones, and in wide gaps the limits can be too hopeful by 0.7 eV or more."}, "notes": ["The limits are from vacancies of B, As and O; interstitial B, As and O; the antisites O on B, O on As, B on O, As on O, As on B and B on As. Net charges are in brackets, with any spin. With its electrons paired, each is taken at its usual charges, or, if it has none, at growing charges of both signs, up to one that is too great for it, and beyond 4 only as far as its ions' full charges lead. Unpaired electrons are tried where one of those states has a level for them. A listed state needn't be the defect's stable one anywhere in the gap, and at a high charge may include carriers that the host traps beside it. The supercell has 78 atoms, and its images lie 10.0 Å apart. There, at one mean-value k-point, away from Γ, VASP relaxed 93 defect structures with PBEsol, and then, with r²SCAN, each defect's best at each charge that it held. A relaxation stops, often at its first step in the second functional, once it is predicted to gain under 4 meV more in the first or 8 meV in the second, and that gain is counted. One that runs out of steps may have up to 50 meV left. The size correction (after Kumagai and Oba) uses a static permittivity of 5.1 to 6.0 by axis.", "A limit is the Fermi level at which the first of these native defects costs nothing, and says nothing of whether a dopant dissolves or is shallow.", "The remaining notes are on the crystal's structure and ground state.", "The gap in r²SCAN is typically 20 to 30% too narrow, by our tests."], "caution": "Some of these results are doubtful; see the notes after them.", "values": {"host_band_gap_eV": 6.86, "p_type_limit_above_valence_band_eV": 1.67, "n_type_limit_below_conduction_band_eV": 1.48, "growth_for_these_limits": "the best for each doping", "are_only_lower_bounds": true}, "structure": {"cell": {"a": 4.486, "c": 6.813}, "sites": [["B", "2a", 0, 0, 0], ["As", "2c", 0, 0.5, 0.25], ["O", "8g", 0.1579, 0.2246, 0.1175]], "relaxed_in": "r²SCAN", "starting_structure": "a measured one from the Crystallography Open Database"}, "ground_state": {"method": "r²SCAN", "program": "our DFT code", "energy_above_hull_meV_per_atom": 0, "magnetic_order": "none"}, "notes_on_the_results": {"notes": ["Aligned by the mean electrostatic potential, HSE06's valence-band top lies 0.86 eV below r²SCAN's, and its conduction-band bottom 0.50 eV above r²SCAN's, whose gap is 5.50 eV with the supercell's settings. The chemical potentials are bounded by the crystal's competing phases, calculated in our DFT code with r²SCAN at 0 K, and by O₂ at 1000 K and 1 bar, with free energies from CODATA and the NIST-JANAF tables. Any lower form of its own formula is ignored.", "p-type limit: 1.67 eV, counted from the valence-band top into the gap. With the Fermi level there, As on B (2+) costs nothing. This is in the growth that favours p-type doping most, with chemical potentials, counted from the elements at 0 K, of −4.71 eV for B, −1.84 eV for As and −1.10 eV for O, in equilibrium with O₂ gas at 1000 K and 1 bar and solid B₂O₃ from the Materials Project.", "In that growth, with the Fermi level at the valence-band top, the formation energies, in the order in which the donors would pin it, are −3.35 eV for As on B (2+), −2.47 eV for the O vacancy (2+), −3.43 eV for interstitial B (3+), −2.59 eV for interstitial As (3+), −1.92 eV for As on O (3+), −3.13 eV for interstitial As (5+), −3.12 eV for As on O (5+), −2.32 eV for interstitial As (4+, spin 1/2), −2.84 eV for B on O (5+), −1.74 eV for As on O (4+, spin 1/2), −0.41 eV for the O vacancy (+, spin 1/2), −0.31 eV for As on B (+, spin 1/2), −0.12 eV for interstitial As (2+, spin 1/2), 0.08 eV for B on O (3+), 0.35 eV for As on O (2+, spin 1/2), 1.73 eV for B on O (4+, spin 1/2), 1.28 eV for B on O (2+, spin 1/2), 2.71 eV for O on As (3+, spin 1), 4.46 eV for O on As (4+, spin 1/2), 3.13 eV for O on As (2+, spin 3/2), 5.26 eV for O on B (3+), 5.10 eV for O on B (2+, spin 1/2), 3.42 eV for As on O (+), 4.89 eV for B on O (+), 6.26 eV for O on As (+, spin 1) and 6.66 eV for O on B (+, spin 1). Where a defect costs more at a greater charge, by these energies it never takes that charge with the Fermi level in the gap. As on B (2+) has 4 O at 1.69 Å, where B had 4 O at 1.47 Å.", "n-type limit: 1.48 eV, counted from the conduction-band bottom into the gap. With the Fermi level there, B on As (2−) costs nothing. This is in the growth that favours n-type doping most, with chemical potentials, counted from the elements at 0 K, of −5.03 eV for B, −1.51 eV for As and −1.10 eV for O, in equilibrium with solid As₂O₃ from the Materials Project and solid AsO₂ from the Materials Project.", "In that growth, with the Fermi level at the conduction-band bottom, the formation energies, in the order in which the acceptors would pin it, are −2.96 eV for B on As (2−), −3.25 eV for the B vacancy (3−), −1.37 eV for interstitial O (2−), −3.12 eV for the As vacancy (5−), −0.94 eV for the B vacancy (2−, spin 1/2), −0.58 eV for O on B (3−), −0.28 eV for O on As (5−), −0.15 eV for O on As (4−, spin 1/2), 0.68 eV for O on As (6−, spin 1/2), 0.15 eV for B on As (−, spin 1/2), 1.42 eV for O on As (7−), 0.86 eV for O on As (3−), 0.59 eV for interstitial O (−, spin 1/2), 1.21 eV for O on B (2−, spin 1/2), 3.57 eV for As on O (3−), 3.11 eV for O on As (2−, spin 1/2), 3.38 eV for As on O (2−, spin 1/2), 6.11 eV for B on O (3−), 5.73 eV for B on O (2−, spin 1/2), 3.96 eV for As on O (−), 4.31 eV for O on B (−), 6.63 eV for O on As (−) and 8.54 eV for B on O (−). Where a defect costs more at a greater charge, by these energies it never takes that charge with the Fermi level in the gap. For the As vacancy (4−) and O on B (5−) there is only a rough estimate from PBEsol, by which each would pin the Fermi level later. B on As (2−) has 4 O at 1.47 Å, where As had 4 O at 1.69 Å.", "HSE06 often falls short in a gap this wide. DD-RSH-CAM, a hybrid whose exact exchange follows the crystal's screening in r²SCAN, puts the band edges 9.5 eV apart, by our DFT code and without spin–orbit coupling. In oxides that is often 0.5 eV or more too wide. With its edges in place of HSE06's, the same defects would give a p-type limit of 3.43 eV and an n-type limit of 2.40 eV. That can't be trusted across so large a difference, but the limits from HSE06 are probably too hopeful.", "As on O (7+) and As on O (6+) are left out, since each doesn't hold that charge here, and takes electrons from the valence band or from distant atoms. Whether a defect holds a charge was tested only in PBEsol or r²SCAN, so a state that is left out might be held with the Fermi level between r²SCAN's band edge and HSE06's. A hole or an electron in a wide orbital that is made of a band's own states is taken to move with that band's edge from r²SCAN to HSE06. The formation energies above include that change, which is 0.86 eV for O on As (4+, spin 1/2) and 0.86 eV for B on O (4+, spin 1/2).", "The remaining notes are on the crystal's structure and ground state.", "An estimate puts this formula's other structure higher. It rests on a stored DFT result in our DFT code's r²SCAN+rVV10, shifted by a fit to the scale of our DFT code's r²SCAN. Only the shift depends on a structure that a learned potential relaxed."]}, "run_times": {"this_property": ["Our DFT code, r²SCAN single point (6 atoms, 5×5×5 k-mesh): 4 s on 4 vCPUs (Intel Xeon 6975P-C).", "Our DFT code, HSE06 single point with band energies (6 atoms, 75 k-points, bands at 2 k-points): 12 s on 16 vCPUs (Intel Xeon).", "Our DFT code, r²SCAN single point with band energies (6 atoms, 7×7×7 k-mesh, bands at 4 k-points): 6 s on 4 vCPUs (Intel Xeon).", "Our DFT code, r²SCAN DFPT Γ-point phonons, permittivity and Born charges with their ground state (6 atoms, 5×5×5 k-mesh, further k-points of its own for the field's response): 17 s on 4 vCPUs (AMD EPYC).", "pydefect, finite-size charge corrections, 146 runs: 2 to 3 s each on 4 vCPUs, summing to 5.5 min.", "Our DFT code, r²SCAN DFPT permittivity and Born charges with their ground state (6 atoms, 5×5×5 k-mesh, further k-points of its own for the field's response): 7 s on 4 vCPUs (AMD EPYC).", "Our DFT code, RPA@r²SCAN dielectric matrix at one q-point with its ground state (6 atoms, 2×2×2 k-mesh, 615 empty bands, 150 eV screening cutoff): 6 s on 4 vCPUs (Intel Xeon).", "Our DFT code, DD-RSH-CAM single point (6 atoms, 75 k-points): 5 s on 16 vCPUs (AMD EPYC).", "Our DFT code, DD-RSH-CAM's screened stand-in single point with band energies (6 atoms, 75 k-points, bands at 2 k-points): 11 s on 16 vCPUs (Intel Xeon).", "Its runs, timed or not, include those on the perfect crystal, and any on an element, but not those behind its hull of competing phases."]}}